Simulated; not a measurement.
{"formula": "La2NiIrO6", "space_group": "P-1", "property": "orbital make-up of the electronic states", "method": {"name": "r²SCAN+U (U = 2.4 eV on Ni), with Löwdin's projections of the states", "program": "our DFT code", "known_error": "In our tests on eleven compounds of Cr to Ni, VASP's U, which acts on other orbitals than our DFT code's, gave the d states 1 to 9 points more of the valence edge, in one made the lowest empty state another band's, and moved the d states' centre up by up to 0.4 eV and the anion's p down by up to 0.6 in the five where those were compared, while another choice of orbitals often changes a share by 10 to 60% of itself."}, "notes": ["Our DFT code projects the states on free atoms' orbitals, made orthogonal by Löwdin's method, and our own script averages over energy, so counts and shares are approximate.", "A shell's centre is the mean energy of the middle 80% of its filled states, over all its element's atoms, and its marks are the means around their 10% and 90% points. Its count includes its share of the bonds, so a formally empty shell has one too.", "What a shell has below the lowest energy that is counted, as in the 2s bands of N, O and F, is left out, so its count can be short.", "Energies are from the valence-band top, and states are counted down to −12 eV. A shell may have gaps between its marks, so its centre is a mean and needn't be a level. Weight in a distant band can pull a mark far out, and the centre too.", "The U lowers the filled states of the shell that it acts on and raises the empty ones, so these figures depend on its size.", "The shares of the highest filled and the lowest empty state are means over any states that are degenerate with them. Those within 0.3 eV can differ, since a flatter band nearby can outweigh that state.", "The rest of the states lies in shells that aren't named, such as most elements' outer s, or in no orbital, as between the atoms. Most metals' empty p shells aren't projected on, so their neighbours' counts and shares take in part of that weight.", "The d shell of La is wide enough to take in part of the neighbours' states, so its weight in the filled states can be too high.", "The f shell of La is empty in the free atom, so its count is mixed in from other states, and its weight in the filled states depends much on the projection.", "These states are calculated without spin–orbit coupling, which would split Ir 5d.", "The remaining notes are on the crystal's structure and ground state.", "The magnetic orders were compared without spin–orbit coupling, which is strong on Ir, and can change which is lowest.", "r²SCAN+U can choose the wrong magnetic order, or give one to a crystal that really has none."], "caution": "The crystal's structure or ground state is in some doubt; see the notes after the results.", "structure": {"cell": {"a": 5.47, "b": 5.478, "c": 5.532, "alpha": 61.57, "beta": 62.68, "gamma": 62.8}, "sites": [["La", "2i", 0.252, 0.2523, 0.2444], ["Ni", "1a", 0, 0, 0], ["Ir", "1h", 0.5, 0.5, 0.5], ["O", "2i", 0.1743, 0.3328, 0.7679], ["O", "2i", 0.2476, 0.8353, 0.6638], ["O", "2i", 0.3276, 0.7272, 0.1787]], "relaxed_in": "r²SCAN+U (U = 2.4 eV on Ni)", "starting_structure": "a calculated one from the Alexandria database"}, "values": {"filled_shells": {"La 5d": {"electrons_per_atom": 1.1, "centre_eV": -4.23, "lower_mark_eV": -6.4, "upper_mark_eV": -1.5}, "La 4f": {"electrons_per_atom": 0.2, "centre_eV": -3.17, "lower_mark_eV": -5.6, "upper_mark_eV": -0.8}, "Ni 3d": {"electrons_per_atom": 8.2, "centre_eV": -3.84, "lower_mark_eV": -6.4, "upper_mark_eV": -2.0}, "Ir 5d": {"electrons_per_atom": 6.7, "centre_eV": -3.53, "lower_mark_eV": -6.8, "upper_mark_eV": -0.2}, "O 2p": {"electrons_per_atom": 4.9, "centre_eV": -3.89, "lower_mark_eV": -6.5, "upper_mark_eV": -1.6}}, "shares_within_0.3_eV_of_the_valence_band_top_percent": {"Ir 5d": 53, "O 2p": 38, "La 5d": 3, "Ni 3d": 2, "La 4f": 1, "the rest": 2}, "shares_within_0.3_eV_of_the_conduction_band_bottom_percent": {"Ir 5d": 59, "O 2p": 32, "La 5d": 4, "Ni 3d": 1, "La 4f": 1, "the rest": 2}, "shares_of_the_highest_filled_state_percent": {"Ir 5d": 52, "O 2p": 40, "Ni 3d": 3, "La 4f": 2, "La 5d": 1, "the rest": 2}, "shares_of_the_lowest_empty_state_percent": {"Ir 5d": 61, "O 2p": 31, "La 5d": 4, "La 4f": 1, "the rest": 3}}, "ground_state": {"method": "r²SCAN+U", "program": "our DFT code", "energy_above_hull_meV_per_atom": 11, "magnetic_order": "antiferromagnetic"}, "notes_on_the_results": {"notes": ["The remaining notes are on the crystal's structure and ground state.", "The crystal's relaxation began in space group R-3 with 10 atoms in the primitive cell, and didn't keep that symmetry.", "The crystal lies 11 meV per atom above another structure of this formula, one from the Materials Project in space group P2_1/c.", "The electrons with a U may settle in several states, and this is the lowest that a search found in this cell.", "The crystal has moments on Ir, which has no U, and in our tests on such compounds so narrow a gap in r²SCAN+U was typically a seventh of HSE06's."]}, "run_times": {"this_property": ["Our DFT code, r²SCAN+U single point with density of states (20 atoms, 120 k-points, 700-point k-mesh for the density of states, spin-polarised): 7.5 min on 16 vCPUs (Intel Xeon)."]}}